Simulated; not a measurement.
{"formula": "Sr4FeRh2O9", "space_group": "P321", "property": "relaxed structure and formation energy", "method": {"name": "r²SCAN+U (U = 2.5 eV on Fe)", "program": "dft", "known_error": "On oxides and halides with a U in our tests, it missed measured formation enthalpies by 0.03 eV per atom and volumes by 1% on average. Its competing phases and elements may have used any of our builds. Put on one zero, their energies agreed within 0.13 meV per atom in nine of ten, but about one magnetic run in fifty ended in another state."}, "notes": ["A learned potential took the relaxation's first steps, and DFT finished it. No distortion of lower symmetry was looked for, except any that an order of spins or orbitals brings, so the crystal may be unstable against one.", "The hull is built from a list of measured and predicted phases of these elements, in the same method. Most of those were relaxed by a learned potential and then loosely by DFT, which in a few left the potential's cell as it was.", "The energies of the metals with a U, and of O₂, F₂ and Cl₂, each have a shift that is fitted to measured formation enthalpies.", "A label such as Sr1 counts that element's sites, in the structure's order.", "The formation energy is relative to fcc Sr (ferromagnetic in r²SCAN, unlike the real metal; the moments lower that metal by about 8 meV per Sr atom), Fe's fitted energy, fcc Rh and O₂'s fitted energy.", "Our list of phases has no other structure of this formula, so none was compared.", "The relaxed crystal is itself among the listed phases, one from the Materials Project.", "The calculation leaves out spin–orbit coupling, which is strong on Rh, and can change or remove the moments, and with them the order and any gap.", "r²SCAN+U can choose the wrong magnetic order, or give one to a crystal that really has none."], "caution": "Some of these results are doubtful; see the notes after them.", "values": {"formation_energy_eV_per_atom": -2.278, "energy_above_hull_meV_per_atom": 0, "band_gap_eV": 0.35, "gap_is_direct": true, "least_direct_gap_eV": 0.35, "density_g_per_cm3": 5.85, "volume_Å3_per_atom": 13.43, "magnetic_order": "ferrimagnetic", "kind_of_order_is_decided_in_this_method": false, "net_moment_μB_per_formula_unit": 2.0, "dimensions_of_bonding": 3, "is_polar": false, "nearest_neighbours_Å": {"Rh–O": 1.98, "Fe–O": 2.05, "Sr–O": 2.41}, "neighbours": {"Sr1": "8 O at 2.45 to 2.70 Å", "Sr2": "10 O (6 at 2.50 to 2.72 and 4 at 3.05 to 3.11 Å)", "Sr3": "9 O at 2.41 to 3.19 Å and 1 Rh at 3.16 Å", "Fe1 and Fe2": "6 O at 2.05 to 2.12 Å [FeO₆ trigonal prism]", "Rh1, Rh2 and Rh3": "6 O at 1.98 to 2.08 Å and 1 Rh at 2.58 Å [RhO₆ octahedron, angles 82 to 98°]", "O1 and O3": "2 Rh at 2.04 to 2.08 Å (77 to 79° apart) and 4 Sr at 2.50 to 2.73 Å", "O2 and O4": "1 Rh at 2.00 Å, 1 Fe at 2.08 to 2.12 Å (Rh–O–Fe 83°) and 4 Sr at 2.45 to 3.05 Å", "O5": "1 Rh at 1.98 Å, 1 Fe at 2.05 Å (Rh–O–Fe 84°) and 4 Sr (1 at 2.41, 1 at 2.70 and 2 at 3.11 to 3.19 Å)"}, "shortest_distances_of_other_pairs_Å": {"Fe–Rh": 2.69, "Sr–Fe": 3.49, "Sr–Sr": 3.55}, "lowest_mixture_of_other_formulas": [{"formula": "Sr3FeRhO6", "space_group": "R-3c", "share_of_atoms": 0.55, "formation_energy_eV_per_atom": -2.408, "structure_is_by_analogy": true}, {"formula": "Sr6Rh5O15", "space_group": "R32", "share_of_atoms": 0.325, "formation_energy_eV_per_atom": -2.078, "structure_is_from": "the Materials Project"}, {"formula": "Sr2FeRhO6", "space_group": "Fm-3m", "share_of_atoms": 0.125, "formation_energy_eV_per_atom": -2.11, "structure_is_from": "Alexandria"}], "energy_above_that_mixture_meV_per_atom": -15}, "structure": {"cell": {"a": 9.639, "c": 8.008}, "sites": [["Sr", "3e", 0.3648, 0, 0], ["Sr", "3f", 0.3262, 0, 0.5], ["Sr", "6g", 0.0277, 0.6961, 0.7547], ["Fe", "1a", 0, 0, 0], ["Fe", "2d", "1/3", "2/3", 0.2357], ["Rh", "2c", 0, 0, 0.3389], ["Rh", "2d", "1/3", "2/3", 0.5719], ["Rh", "2d", "1/3", "2/3", 0.8945], ["O", "3f", 0.8366, 0, 0.5], ["O", "6g", 0.0064, 0.1612, 0.1771], ["O", "6g", 0.1563, 0.5099, 0.7346], ["O", "6g", 0.1826, 0.6834, 0.0545], ["O", "6g", 0.1905, 0.6887, 0.4103]], "relaxed_in": "r²SCAN+U (U = 2.5 eV on Fe)", "before_relaxation": {"source": "a calculated one from the Materials Project", "space_group": "P321", "cell": {"a": 9.737, "c": 8.132}, "sites": [["Sr", "3e", 0.3636, 0, 0], ["Sr", "3f", 0.3265, 0, 0.5], ["Sr", "6g", 0.0274, 0.6948, 0.754], ["Fe", "1a", 0, 0, 0], ["Fe", "2d", "1/3", "2/3", 0.2349], ["Rh", "2c", 0, 0, 0.3383], ["Rh", "2d", "1/3", "2/3", 0.5707], ["Rh", "2d", "1/3", "2/3", 0.8947], ["O", "3f", 0.8363, 0, 0.5], ["O", "6g", 0.0073, 0.1619, 0.1758], ["O", "6g", 0.1575, 0.5075, 0.7341], ["O", "6g", 0.1814, 0.6816, 0.0554], ["O", "6g", 0.1865, 0.682, 0.4087]]}}, "notes_on_the_results": {"notes": ["Through its 8 O, Sr1 shares faces with 4 Sr and 2 Rh, edges with 4 Sr and 3 Fe, and corners with 4 Sr and 4 Rh. Through its 10 O, Sr2 shares faces with 6 Sr and 4 Rh, edges with 2 Sr and 2 Fe, and corners with 6 Sr, 2 Fe and 2 Rh. Through its 9 O, Sr3 shares faces with 6 Sr and 3 Rh, edges with 2 Sr and 2 Fe, and corners with 4 Sr, 2 Fe and 3 Rh. Through its 6 O, each Fe shares faces with 2 Rh, edges with 9 Sr, and corners with 6 Sr. Through its 6 O, each Rh shares faces with 6 Sr, 1 Fe and 1 Rh, and corners with 6 Sr.", "The magnetic order is undecided, since the lowest states are too close to rank with confidence.", "Occupations of the d shells' natural orbitals, out of 1 for each spin, with U = 2.5 eV on Fe: Fe1, majority 1.00 × 5 and minority 0.27 × 2, 0.13 × 2, 0.09; Fe2, majority 1.00 × 5 and minority 0.27 × 2, 0.13 × 2, 0.09.", "The electrons with a U may settle in several states, and this is the lowest that a search found in this cell.", "The band gap is direct, at L. Both edges of the gap belong to the minority spin. The conduction bands are as low at A, to within 0.01 eV.", "The crystal has moments on Rh, which has no U, and in our tests on such compounds the gap in r²SCAN+U was typically a third of HSE06's."]}, "run_times": {"relaxation_and_ground_state": ["The learned potential PET-OMat, first guess at the structure, which DFT may not use (48 atoms): 20 s on 4 vCPUs (AMD EPYC).", "r²SCAN+U single point, 21 runs (spin-polarised): from 22 s (48 atoms, 18 k-points) to 1.9 min (96 atoms, 24 k-points, light settings) on 16 vCPUs (AMD EPYC), summing to 18 min.", "r²SCAN+U single point, 2 runs (48 atoms, 9 k-points, spin-polarised, light settings): 34 to 38 s each on 4 vCPUs (AMD EPYC).", "r²SCAN+U search for the lowest filling of the orbitals, 2 runs (48 atoms, 9 k-points, spin-polarised, light settings): 1.8 to 8.0 min each on 4 vCPUs (AMD EPYC).", "r²SCAN+U relaxation, 2 runs (spin-polarised): 89 s (48 atoms, 80 k-points, 7 steps) and 1.7 min (96 atoms, 18 k-points, 5 steps) on 16 vCPUs (AMD EPYC).", "r²SCAN+U single point, 9 runs (light settings): from 55 s (48 atoms, 36 k-points) to 4.8 min (96 atoms, 24 k-points, spin-polarised) on 16 vCPUs (AMD EPYC), summing to 28 min.", "r²SCAN+U single point with band energies, 3 runs (48 atoms, 72 k-points, spin-polarised): from 79 s (bands at 15 k-points) to 2.2 min (bands at 49 k-points) on 16 vCPUs (AMD EPYC), summing to 5.8 min.", "Together these used 15 vCPU-hours."]}}